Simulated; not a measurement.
{"formula": "La2CoIr4P3", "space_group": "P-4m2", "property": "orbital make-up of the electronic states", "method": {"name": "r²SCAN, with Löwdin's projections of the states", "program": "our DFT code", "known_error": "In our tests on 61 crystals, our DFT code and VASP agreed within 0.05 eV on a centre and 1 point on a share nine times in ten, but another choice of orbitals often changes a share by 10 to 60% of itself, and typically moves a centre by 0.1 eV, or by 0.3 for an early metal's d and 0.7 for a metal's p."}, "notes": ["Our DFT code projects the states on free atoms' orbitals, made orthogonal by Löwdin's method, and our own script averages over energy, so counts and shares are approximate.", "A shell's centre is the mean energy of the middle 80% of its filled states, over all its element's atoms, and its marks are the means around their 10% and 90% points. Its count includes its share of the bonds, so a formally empty shell has one too.", "Energies are from the Fermi level, and states are counted down to −12 eV, or −17 for La 5d and P 3p. A shell may have gaps between its marks, so its centre is a mean and needn't be a level. Weight in a distant band can pull a mark far out, and the centre too.", "Densities of states are of both spins, and are converged to about 5%, except beside narrow peaks and in dips. Those at the Fermi level are averaged over about 0.1 eV, so beside a steep edge they take in its tail.", "The rest of the states lies in shells that aren't named, such as most elements' outer s, or in no orbital, as between the atoms. Most metals' empty p shells aren't projected on, so their neighbours' counts and shares take in part of that weight.", "The d shell of La is wide enough to take in part of the neighbours' states, so its weight in the filled states and at the Fermi level can be too high.", "The f shell of La is empty in the free atom, so its count is mixed in from other states, and its weight in the filled states and at the Fermi level depends much on the projection.", "These states are calculated without spin–orbit coupling, which would split Ir 5d.", "The remaining notes are on the crystal's structure and ground state.", "r²SCAN puts the magnetic metals Cr, Fe and Co too low in energy beside many of their compounds, so one that has been made can seem unstable, most of all where that element is among its competing phases.", "r²SCAN can give a metal moments that are too large, or that the real one lacks, and can choose the wrong order."], "caution": "The crystal's structure or ground state is in some doubt; see the notes after the results.", "values": {"filled_shells": {"La 5d": {"electrons_per_atom": 2.3, "centre_eV": -3.41, "lower_mark_eV": null, "upper_mark_eV": -0.7}, "La 4f": {"electrons_per_atom": 0.2, "centre_eV": -2.35, "lower_mark_eV": -5.6, "upper_mark_eV": -0.4}, "Co 3d": {"electrons_per_atom": 7.6, "centre_eV": -3.49, "lower_mark_eV": -5.3, "upper_mark_eV": -1.3}, "Ir 5d": {"electrons_per_atom": 7.9, "centre_eV": -3.68, "lower_mark_eV": -6.2, "upper_mark_eV": -1.5}, "P 3p": {"electrons_per_atom": 3.5, "centre_eV": -5.38, "lower_mark_eV": -7.4, "upper_mark_eV": -1.5}}, "states_at_the_fermi_level_per_eV_per_atom": 0.44, "mean_states_per_eV_per_atom_in_ranges_from_the_fermi_level": {"−1.5 to 0 eV": 0.48, "−0.3 to 0 eV": 0.3, "0 to 0.3 eV": 0.57, "0 to 1.5 eV": 0.62}, "shares_at_the_fermi_level_percent": {"Ir 5d": 34, "Co 3d": 20, "La 5d": 19, "P 3p": 12, "La 4f": 4, "the rest": 11}, "states_at_the_fermi_level_per_eV_per_atom_of_its_element": {"La 5d": 0.43, "La 4f": 0.094, "Co 3d": 0.87, "Ir 5d": 0.37, "P 3p": 0.17}}, "structure": {"cell": {"a": 4.135, "c": 9.929}, "sites": [["La", "2g", 0, 0.5, 0.2455], ["Co", "1a", 0, 0, 0], ["Ir", "1c", 0.5, 0.5, 0.5], ["Ir", "1d", 0, 0, 0.5], ["Ir", "2g", 0, 0.5, 0.8739], ["P", "1b", 0.5, 0.5, 0], ["P", "2g", 0, 0.5, 0.6362]], "relaxed_in": "r²SCAN", "starting_structure": "a calculated one from the Alexandria database"}, "ground_state": {"method": "r²SCAN", "program": "our DFT code", "energy_above_hull_meV_per_atom": 65, "magnetic_order": "ferromagnetic", "kind_of_order_is_decided_in_this_method": false}, "notes_on_the_results": {"notes": ["Part of La 5d lies far down, among the s bands, which pull its lower mark down to −9.2 eV, so that isn't given as a value.", "Within 1.5 eV of the Fermi level the density of states, per eV and atom and averaged over about 0.1 eV, is highest (0.96) at +0.50 eV. It stays above half of that from +0.08 to +0.93 eV. Within 1.5 eV of the Fermi level it is lowest (0.21) at −0.35 eV.", "The remaining notes are on the crystal's structure and ground state.", "The magnetic order is undecided, since the lowest states are too close to rank with confidence."]}, "run_times": {"this_property": ["Our DFT code, r²SCAN single point with density of states (10 atoms, 324 k-points, 1,792-point k-mesh for the density of states, spin-polarised): 69 s on 16 vCPUs (AMD EPYC)."]}}